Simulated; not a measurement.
{"material": "rutile TiO₂ with 1 In for Ti and 1 V for Ti in 8 formula units, in the lowest arrangement found, stress-free", "wanted": "its permittivity, soft modes and gap, as a capacitor's dielectric", "series": ["rutile TiO₂ with 1 M for Ti and 1 V for Ti in 8 formula units, in the lowest arrangement found, stress-free: M changes", "rutile TiO₂ with 1 In for Ti in 8 formula units, made neutral, in the lowest arrangement found, stress-free: what makes it neutral changes", "rutile TiO₂ with 1 In for Ti and 1 M for Ti in 8 formula units, in the lowest arrangement found, stress-free: M changes", "rutile TiO₂ with n times 1 In for Ti and 1 V for Ti, in the lowest arrangement found, stress-free: the share changes"], "method": "Plane-wave PAW DFT in VASP 6.6.1 (a patched build, r10), at 0 K and without spin, in a neutral periodic cell, Ti₆InVO₁₆. It has a cutoff of 600 eV, mostly the GW potentials, a correction for Pulay stress, and 16 k-points, moved a quarter of a step off Γ. The learned potential PET-MAD relaxed all 4 distinct arrangements of the added and missing atoms. It then searched for distortions from 37 shaken starts, and PBEsol relaxed its lowest 3 minima and went on from the lowest. Each functional relaxed the atoms and the lattice itself, and went on downhill wherever a vibration at Γ was unstable, alone or with a strain, whose stiffness was taken from the learned potential. So only distortions with this cell's period were tried. Force constants are by central differences: along all 69 directions in PBEsol, and along the soft and polar ones (11 in r²SCAN+rVV10 and 13 in the LDA) in the others, with PBEsol's between the rest. Optical permittivities and Born charges are by perturbation theory, which VASP doesn't have for meta-GGAs. So each permittivity that is labelled r²SCAN+rVV10 has that functional's structure and forces, but PBEsol's optical part and Born charges on that structure. For fields of 1 MV/cm, the atoms are relaxed at fixed strain under the field's forces on their zero-field Born charges, with the symmetry that the field leaves. Gaps are on a finer mesh through Γ. A hybrid's is for the r²SCAN+rVV10 structure, as PBEsol's gap there plus the hybrid's change from it on a coarse mesh. The dielectric-dependent hybrid is PBE0 with its share of exact exchange set to 1 over PBEsol's mean optical permittivity there.", "definitions": "Permittivities are relative and at fixed strain, for one domain with classical ions at 0 K, and have no part from moving walls, hopping defects or carriers. a, b and c are the conventional axes of the ideal rutile structure, as this cell deforms them. Where it shears them, values along a, b and c are along the three perpendicular directions that lie nearest to them. A mean is a third of the trace. A numerical range is for every force constant being 0.1 eV/Å² stiffer or softer, and a permittivity is given as over a value where a direction that carries a dipole is too flat to resolve. The permittivity between two fields is the change in electric displacement over the change in field, each applied to the relaxed cell. An axis's soft mode is the lowest transverse vibration that gives at least a tenth of the ions' permittivity along it, or else the one that gives most. Where several give about a tenth, a slight change in the forces can change which that is. A negative frequency is an imaginary one. A polar distortion is one that allows a polarisation which the ions on their ideal sites wouldn't, and may be only a dopant's off-centring. Shifts are from the nearest ideal sites, less the anions' mean shift. Their polarisation has no part from the electrons, and includes that of the atoms that move around a dopant or vacancy, which isn't ferroelectricity. Space groups hold within 0.012 Å, and coordinations are Hoppe's effective ones. A cell's framework is the bonds of the cations on Ti's sites, up to 1.3 times each one's mean length. The cell counts as its phase while it keeps most of the ideal framework's bonds, gains few others, and keeps roughly its shape, so it may be tilted, distorted, or rebuilt around a dopant.", "known_errors": ["Against measurements, where the first method is judged by marks that were set beforehand. In these checks alone, a cell with any polar distortion counts as having a 1/ε of 0, since none of the measured crystals is ferroelectric.", "1/ε of rutile, anatase, SnO₂ and GeO₂ at room temperature, in r²SCAN+rVV10, PBEsol and the LDA: 7 values are off by a mean 27%, 31% and 21%, or with signs −23%, −31% and −19% (mark 20%). That misses.", "1/ε of rutile, titanates and BaZrO₃ under 50 K, in r²SCAN+rVV10, PBEsol and the LDA: 6 values are off by a mean 32%, 49% and 31%, or with signs −27%, −49% and −2.7% (mark 20%). That misses.", "1/ε between undoped oxides or their axes, in r²SCAN+rVV10, PBEsol and the LDA: 20 changes are off by 23%, 24% and 26% of their mean size (mark 50%); the sign is right in 20, 20 and 20 of 20 (mark 80%). That passes. Scored again afterwards, with each polar cell's own permittivity: 20 changes are off by 24%, 26% and 26% of their mean size; the sign is right in 20, 19 and 20 of 20.", "1/ε with doping or alloying, in rutile, perovskites and MgO, where Al in rutile has only a sign, in r²SCAN+rVV10, PBEsol and the LDA: 7 changes are off by 132%, 122% and 136% of their mean size (mark 50%); the sign is right in 8, 5 and 7 of 10 (mark 80%). That misses. Scored again afterwards, with each polar cell's own permittivity: 7 changes are off by 62%, 72% and 63% of their mean size; the sign is right in 8, 6 and 7 of 10.", "SrTiO₃'s permittivity between ±1 MV/cm at room temperature, from a fit that is probably extrapolated, and which of two directions in rutile a field lowers more, in r²SCAN+rVV10, PBEsol and the LDA: 1 value is off by 39%, 54% and 17%, or with signs 39%, 54% and 17% (mark 30%); the sign is right in 1, 1 and 1 of 1 (mark 100%). That misses.", "Undoped oxides' soft modes at room temperature, in r²SCAN+rVV10, PBEsol and the LDA: 11 values are off by a mean 17%, 27% and 15%, or with signs −14%, −27% and −9% (mark 15%). That misses.", "Undoped oxides' lattice constants at room temperature, in r²SCAN+rVV10, PBEsol and the LDA: 12 values are off by a mean 0.2%, 0.3% and 1.2%, or with signs −0.2%, −0.3% and −1.2% (mark 0.5%). That passes.", "Undoped oxides' optical permittivity, which for the first method is PBEsol's on its structure, in r²SCAN+rVV10, PBEsol and the LDA: 7 values are off by a mean 15%, 16% and 15%, or with signs 15%, 16% and 15% (mark 10%). That misses.", "Undoped oxides' gaps, mostly optical ones, in HSE06, the dielectric-dependent hybrid, r²SCAN+rVV10, PBEsol and the LDA: 18 values are off by a mean 8%, 6%, 29%, 42% and 40%, or with signs −2.6%, 3.0%, −29%, −42% and −40% (mark 10%); 11 changes are off by 38%, 20%, 38%, 48% and 43% of their mean size (mark 50%); the sign is right in 10, 11, 10, 9 and 10 of 11 (mark 80%). That passes.", "Undoped rutile TiO₂ is much too soft here. Its permittivity in r²SCAN+rVV10 is about 270 along a and 440 along c, against a measured 90 and 167 at room temperature, and 115 and 251 at 4 K (Samara and Peercy). So it probably turns polar too readily with strain or dopants. In PBEsol even the stress-free crystal distorts, by its vibration at (½, ½, ¼), which the real one doesn't.", "A ferroelectric cell's permittivity is that of one frozen domain. So a dopant or strain that makes it more polar can lower it here, and yet raise it at room temperature, by bringing the Curie point nearer. No such permittivity has a check against measurements.", "A finer k-mesh moved a soft mode's force constant by up to 0.1 eV/Å² in rutile, anatase and SrTiO₃, which is about 3% of a permittivity of 100, and 30% of one of 1,000. Equivalent axes can differ by as much. Four cases were repeated whole on finer meshes, which moved their gaps by under 1%.", "In the first 63 repeats in Quantum ESPRESSO, with other potentials, PBEsol's 1/ε differed by a median 3%. Soft crystals differed more: KTaO₃'s permittivity was about 330 here and 2,500 there, and BaO's 109 and 75.", "A doped cell is one arrangement, and not an average over them. So the arrangement, and the cell's shape, can decide the sign of a change, and of a trend with the share.", "The learned potential slightly favours polar forms. Of the first 135 cells that were searched again from another seed, two ended lower, by 1 and 4 meV per formula unit. "], "doubts": ["Some of these results are doubtful; see the notes after them."], "static_permittivity_along_a_b_c": {"r²SCAN+rVV10": [57.5, 57.9, 66.2], "PBEsol": [58.7, 59.8, 71.2], "LDA": [57.8, 58.2, 68.3]}, "mean_static_permittivity": {"r²SCAN+rVV10": 60.5, "PBEsol": 63.2, "LDA": 61.4}, "principal_static_permittivities": {"r²SCAN+rVV10": [49.5, 61.5, 70.6], "PBEsol": [49.2, 64.1, 76.4], "LDA": [49.8, 61.4, 73.1]}, "optical_permittivity_along_a_b_c": {"PBEsol on the r²SCAN+rVV10 structure": [6.51, 6.59, 7.77], "PBEsol": [6.45, 6.52, 7.74], "LDA": [6.71, 6.8, 7.93]}, "along c (the most polarisable axis in PBEsol)": {"static_permittivity's_numerical_range": {"r²SCAN+rVV10": [64.9, 67.5], "PBEsol": [69.6, 72.9], "LDA": [67.1, 69.7]}, "permittivity_between_fields_of_±1_MV_per_cm": {"r²SCAN+rVV10": 66.0, "PBEsol": 70.7, "LDA": 68.1}, "polarisation_gained_in_each_field_uC_per_cm2": {"r²SCAN+rVV10": [5.77, 5.75], "PBEsol": [6.14, 6.21], "LDA": [5.93, 5.95]}, "energy_stored_in_each_field_J_per_cm3": {"r²SCAN+rVV10": [2.88, 2.86], "PBEsol": [3.03, 3.07], "LDA": [2.95, 2.96]}}, "soft_mode_along_a_b_c_per_cm": {"r²SCAN+rVV10": [136, 91, 126], "PBEsol": [132, 87, 122], "LDA": [181, 201, 195]}, "its_share_of_the_ions'_permittivity": {"r²SCAN+rVV10": [0.17, 0.12, 0.11], "PBEsol": [0.12, 0.14, 0.15], "LDA": [0.18, 0.25, 0.26]}, "the_cell's_lowest_and_highest_optical_vibration_per_cm": {"PBEsol": [87, 822]}, "gap_eV": {"r²SCAN+rVV10": 2.0, "PBEsol": 1.72, "LDA": 1.62, "HSE06": 3.15, "dielectric-dependent hybrid": 2.96}, "dielectric-dependent_hybrid's_share_of_exact_exchange": 0.144, "space_group": {"r²SCAN+rVV10": "P1, with a polar distortion", "PBEsol": "P1, with a polar distortion", "LDA": "P1, with a polar distortion"}, "a_b_c_A": {"r²SCAN+rVV10": [4.639, 4.635, 2.983], "PBEsol": [4.654, 4.647, 2.972], "LDA": [4.601, 4.595, 2.95]}, "angles_deg": {"r²SCAN+rVV10": [89.9, 89.9, 90.4], "PBEsol": [89.9, 89.9, 90.5], "LDA": [89.9, 90.0, 90.3]}, "volume_per_formula_unit_A3": {"r²SCAN+rVV10": 32.06, "PBEsol": 32.14, "LDA": 31.19}, "mean_polar_shift_of_Ti_along_a_b_c_A": {"r²SCAN+rVV10": [0.039, -0.009, -0.017], "PBEsol": [0.038, -0.006, -0.018], "LDA": [0.035, -0.007, -0.017]}, "polarisation_of_the_ions'_shifts_by_formal_charges_uC_per_cm2": {"r²SCAN+rVV10": 16.4, "PBEsol": 16.4, "LDA": 15.4}, "what_explains_them_in_r²SCAN+rVV10": {"by_element": {"Ti": {"mean_bond_A": 1.94, "shortest_bond_A": 1.811, "coordination": 5.5, "largest_shift_A": 0.19, "mean_PBEsol_born_charge_along_a_b_c_e": [5.67, 5.57, 7.04]}, "V": {"mean_bond_A": 1.782, "shortest_bond_A": 1.721, "coordination": 4.2, "largest_shift_A": 0.31, "mean_PBEsol_born_charge_along_a_b_c_e": [4.89, 6.21, 6.46]}, "In": {"mean_bond_A": 2.117, "shortest_bond_A": 2.07, "coordination": 5.9, "largest_shift_A": 0.03, "mean_PBEsol_born_charge_along_a_b_c_e": [3.65, 3.4, 4.45]}, "O": {"largest_shift_A": 0.25, "mean_PBEsol_born_charge_along_a_b_c_e": [-2.66, -2.69, -3.32]}}, "framework's_bonds": {"ideal": 48, "lost": 0, "new": 0}, "valence_edge": {"over_the_mean_potential_at_the_oxygen_cores_eV": 122.83, "elements'_shares": {"O": 0.98}}, "conduction_edge": {"over_the_mean_potential_at_the_oxygen_cores_eV": 124.83, "elements'_shares": {"V": 0.67, "O": 0.15, "Ti": 0.14}}}, "changes": {"from": "rutile TiO₂, stress-free", "1000 over the mean static permittivity": {"r²SCAN+rVV10": 13.4, "PBEsol": 13.7, "LDA": 12.2, "methods_agree_on_the_sign": "yes"}, "the permittivity between fields of ±1 MV/cm along the most polarisable axis": {"r²SCAN+rVV10": -238.0, "PBEsol": -344.3, "LDA": -203.9, "methods_agree_on_the_sign": "yes"}, "the gap, in eV": {"r²SCAN+rVV10": -0.21, "PBEsol": -0.15, "LDA": -0.22, "HSE06": -0.25, "dielectric-dependent hybrid": -0.04, "methods_agree_on_the_sign": "yes"}}, "r²SCAN+rVV10_structure": {"cell_A": [[4.624, 4.619, 0.007], [4.655, -4.65, -0.002], [-4.643, 0.01, -5.968]], "fractional_positions": {"Ti": "0.3703 0.8558 0.7519; 0.1181 0.6445 0.2606; 0.2767 0.2455 0.5073; 0.9967 0.0271 0.0029; 0.7326 0.7650 0.4913; 0.5184 0.4805 0.9958", "V": "0.9066 0.4123 0.7594", "In": "0.6223 0.1256 0.2495", "O": "0.3752 0.1785 0.7530; 0.3753 0.5672 0.7509; 0.0485 0.7447 0.4934; 0.4371 0.7443 0.4925; 0.1251 0.3192 0.2531; 0.1233 0.9317 0.2519; 0.1837 0.4965 0.9901; 0.8694 0.0615 0.7438; 0.8732 0.6661 0.7471; 0.5658 0.2620 0.5331; 0.9660 0.2668 0.5398; 0.6222 0.4391 0.2474; 0.2756 0.9816 0.9715; 0.6905 0.9828 0.9723; 0.6204 0.8076 0.2457; 0.8071 0.4943 0.9955"}}, "notes_on_the_results": {"doubts": ["In r²SCAN+rVV10, PBEsol and the LDA the cell is polar, so its permittivity may be a frozen ferroelectric's, and far from that at room temperature."]}, "run_times": ["a search with the learned potential PET-MAD, 3 runs (24 atoms): 91 to 110 s each on 16 vCPUs (AMD EPYC).", "PBEsol relaxation in VASP, 13 runs (24 atoms): 95 to 513 s each on 16 vCPUs (AMD EPYC, Intel Xeon).", "PBEsol forces on displaced atoms in VASP, 14 runs (24 atoms): 681 to 1,984 s each on 16 vCPUs (AMD EPYC, Intel Xeon).", "r²SCAN+rVV10 relaxation in VASP, 3 runs (24 atoms): 355 to 1,078 s each on 16 vCPUs (AMD EPYC).", "PBEsol permittivity and Born charges by perturbation theory in VASP, 3 runs (24 atoms): 978 to 1,304 s each on 16 vCPUs (AMD EPYC, Intel Xeon).", "r²SCAN+rVV10 forces on displaced atoms in VASP, 10 runs (24 atoms): 367 to 1,277 s each on 16 vCPUs (AMD EPYC, Intel Xeon).", "r²SCAN+rVV10 relaxation under constant forces in VASP, 2 runs (24 atoms): 1,217 to 1,419 s each on 16 vCPUs (AMD EPYC).", "r²SCAN+rVV10 levels on a fine mesh in VASP (24 atoms): 665 s on 16 vCPUs (AMD EPYC).", "PBEsol relaxation under constant forces in VASP, 2 runs (24 atoms): 317 to 410 s each on 16 vCPUs (AMD EPYC).", "PBEsol levels on a fine mesh in VASP, 4 runs (24 atoms): 259 to 428 s each on 16 vCPUs (AMD EPYC, Intel Xeon).", "LDA relaxation in VASP, 3 runs (24 atoms): 65 to 516 s each on 16 vCPUs (AMD EPYC, Intel Xeon).", "LDA forces on displaced atoms in VASP, 5 runs (24 atoms): 126 to 748 s each on 16 vCPUs (AMD EPYC, Intel Xeon).", "LDA permittivity and Born charges by perturbation theory in VASP (24 atoms): 2,372 s on 16 vCPUs (Intel Xeon).", "LDA relaxation under constant forces in VASP, 2 runs (24 atoms): 313 to 564 s each on 16 vCPUs (AMD EPYC).", "LDA levels on a fine mesh in VASP (24 atoms): 423 s on 16 vCPUs (AMD EPYC).", "HSE06 single point in VASP, 3 runs (24 atoms): 564 to 648 s each on 32 vCPUs (AMD EPYC, Intel Xeon).", "dielectric-dependent hybrid single point in VASP (24 atoms): 463 s on 32 vCPUs (AMD EPYC).", "a search with the learned potential PET-MAD (24 atoms): 145 s on 32 vCPUs (AMD EPYC)."]}